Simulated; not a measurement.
{"series": "Single impacts of F at 5 eV on bare amorphous InGaZnO₄, along the normal", "what_changes": "the aim", "about": "These values are gathered from the members' own records, and the series may have further members that aren't given here. A pair of members is compared in the methods that have both. The methods disagree on it if two put it in opposite orders, each by more than any stated margin, and it's otherwise too close to tell if one is within that margin. Signs are counted likewise. A percentage is null where the mean size is within the margin. Agreement between methods doesn't show that they're right.", "quantities": [{"quantity": "the share of its energy that the projectile takes away, in %", "methods_and_checks": ["Each value is from one trajectory of a neutral atom into a slab at rest, by Born–Oppenheimer dynamics in VASP in the functional that is named. It hasn't been checked against measurements. The periodic cells are small, which can change what leaves and the damage. Such cells were tested against much larger ones with Ar, on a learned potential. Where either cell lost an atom off its top, both lost as many in about 70%. The counts of broken bonds differed by 28% of their mean. Bonds are judged by distance."], "members": [{"member": "a point 0.1 Å from the highest In atom", "note": "In r²SCAN: The F is reflected, and keeps 0.58 eV (11.5% of its energy). Nothing else leaves within 182 fs. No bond is left broken or new. Its own record lists a doubt.", "r²SCAN": 11.5}, {"member": "point 1 of an evenly scattered sequence", "note": "In r²SCAN: The F stays, and once relaxed lies 0.2 Å beneath the host's top, bonded to 2 Zn (1.95 to 2.02 Å). Nothing leaves within 356 fs. Once relaxed, the slab's remaining atoms are within 0.6 Å of their places, and no bond between them is broken or new.", "r²SCAN": 0.0}]}, {"quantity": "the projectile's greatest depth beneath the host's highest atom, in Å", "methods_and_checks": ["Each value is from one trajectory of a neutral atom into a slab at rest, by Born–Oppenheimer dynamics in VASP in the functional that is named. It hasn't been checked against measurements."], "members": [{"member": "a point 0.1 Å from the highest In atom", "note": "Its own record lists a doubt.", "r²SCAN": -0.35}, {"member": "point 1 of an evenly scattered sequence", "r²SCAN": 1.57}]}, {"quantity": "the greatest kinetic energy of any of the slab's atoms, in eV", "methods_and_checks": ["Each value is from one trajectory of a neutral atom into a slab at rest, by Born–Oppenheimer dynamics in VASP in the functional that is named. It hasn't been checked against measurements."], "members": [{"member": "a point 0.1 Å from the highest In atom", "note": "Its own record lists a doubt.", "r²SCAN": 1.96}, {"member": "point 1 of an evenly scattered sequence", "r²SCAN": 1.72}]}, {"quantity": "the potential energy at the step with the greatest force on the projectile, in eV", "methods_and_checks": ["Single points in VASP on structures from one r²SCAN trajectory for each member, counted from the slab at rest and the projectile far away. All the methods share those structures, and what an impact leaves is partly chance, so their agreement doesn't make a jump between members a trend. No such energy has been checked against a measurement."], "members": [{"member": "a point 0.1 Å from the highest In atom", "note": "Its own record lists a doubt.", "r²SCAN": 3.51, "r²SCAN+rVV10": 3.44, "PBEsol": 3.11, "RPBE": 4.05}, {"member": "point 1 of an evenly scattered sequence", "r²SCAN": 2.92, "r²SCAN+rVV10": 2.82, "PBEsol": 2.36, "RPBE": 3.46}], "agreement": {"margin": 0.2, "all methods": {"on_each_member's_sign": {"agree": 2, "disagree": 0}, "on_each_pair's_order": {"agree": 1, "disagree": 0}}, "r²SCAN+rVV10 against r²SCAN": {"on_each_member's_sign": {"agree": 2, "disagree": 0}, "on_each_pair's_order": {"agree": 1, "disagree": 0}, "mean_difference": -0.085, "mean_absolute_difference_as_percent_of_the_mean_size": 2.6, "mean_absolute_difference_in_changes_between_members_as_percent_of_their_mean_size": 5.1}, "PBEsol against r²SCAN": {"on_each_member's_sign": {"agree": 2, "disagree": 0}, "on_each_pair's_order": {"agree": 1, "disagree": 0}, "mean_difference": -0.48, "mean_absolute_difference_as_percent_of_the_mean_size": 14.9, "mean_absolute_difference_in_changes_between_members_as_percent_of_their_mean_size": 27.1}, "RPBE against r²SCAN": {"on_each_member's_sign": {"agree": 2, "disagree": 0}, "on_each_pair's_order": {"agree": 1, "disagree": 0}, "mean_difference": 0.54, "mean_absolute_difference_as_percent_of_the_mean_size": 16.8, "mean_absolute_difference_in_changes_between_members_as_percent_of_their_mean_size": 0.0}}}]}